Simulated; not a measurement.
{"material": "amorphous Ca₀.₉Sc₀.₁O₁.₀₅ on Si", "family": "amorphous insulators on silicon, germanium and other cubic channels", "design": {"channel": "Si", "host": "Ca", "guest": "Sc", "share": 0.1, "nitrogen": 0}, "what": "one periodic stack of amorphous Ca₀.₉Sc₀.₁O₁.₀₅ and Si(001), with two interfaces", "formula": "Ca54Sc6O79Si88", "method": "A stack is periodic, with two abrupt interfaces on Si(001), and has no native oxide, interlayer, hydrogen or fixed charge. The insulator has just enough extra anions to take the electrons of the faces' cut bonds. The insulator was melted and quenched between the faces by the learned potential PET-MAD, with every mass set to 25 u, under restraints that keep the channel whole, its back bonds free of anions, the anions apart and the film unpolarised. Then r²SCAN relaxed it for up to about eight steps at one k-point, with the channel's inner planes held, and lined up the two sides by the potentials at their atoms. The insulator's edges are medians over 6 cells of the glass alone, which PET-MAD quenched and r²SCAN relaxed. They are from PBE0 with 1/ε∞ of exact exchange, in one snapshot of PET-MAD's zero-point and 300 K vibrations. The channel's edges are HSE06's at r²SCAN's lattice, with the valence edge raised as spin–orbit coupling raises r²SCAN's. The code is our DFT code, but for the channel's lattice and spin–orbit shift and the glass's ε∞, which are VASP's.", "check_against_measurements": {"summary": "This method failed its check, against internal photoemission from one group on 12 channels and photoemission from seven groups on silicon. Between channels, a change in the insulator's conduction edge over the channel's valence edge was 0.68 eV off (root mean square), where 0.5 was allowed and predicting no change gives 0.70. A change of insulator was 0.69 eV off for electrons, against 0.64, and 0.87 for holes, against 0.92. Without silica, both were about twice as far off as predicting no change. Against internal photoemission, the conduction edges of insulators other than silica lay 0.5 eV too low on silicon, on average, and 0.5 eV too high on germanium. Barriers for holes were 0.7 eV too high on average, and Al₂O₃'s and HfO₂'s on silicon 0.9 to 2.3 eV too high. Nine of the alloy channels weren't compared, SiGe among them. The channel's gap, which the barrier for electrons subtracts, is unchecked, as are the density, the permittivity and the bonds.", "properties": {}}, "caveats": ["The potential feels no long-range field, and it sets where the ions near the interface end up, and so the interface's dipole. Melting eight pairs again in r²SCAN moved their mean barriers by up to 0.7 eV, and the standard errors leave that out.", "A stack has a gap if r²SCAN gives it over 0.3 eV at its one k-point. The others are averaged in, and the mean is unsound if they are the majority.", "By our own rule, a cell is partly crystallised if its cations' strongest Bragg peak is over half a perfect crystal's. Glassy ones have 0.15 to 0.4 of it, and some lie between.", "The hybrid's gaps of these glasses can miss those of real films by about 2 eV either way. Silica's is 9.9 eV against a measured 8.9 (Afanas'ev and Stesmans, 2000)."], "this_stack": {"electron_barrier_ev": 1.385, "hole_barrier_ev": 2.47, "r2scan_gap_at_one_k_point_ev": 1.221}, "mean_of_all_stacks": {"electron_barrier_ev": 1.365, "hole_barrier_ev": 2.49, "percent_with_a_gap": 90.0}, "partly_crystallised": false, "strongest_bragg_peak_of_the_cations": 0.286, "mean_atom_of_the_channel_faces": {"bonds_to_insulator_anions": 2.0, "bonds_to_insulator_cations": 0.0, "bonds_along_the_face": 0.0, "share_with_under_four_bonds": 0.0}, "largest_force_left_ev_angstrom": 0.084, "quench_ps": 13.8, "structure_from_learned_potential": {"lattice_angstrom": [[10.88, 0.0, 0.0], [0.0, 10.88, 0.0], [0.0, 0.0, 35.034]], "sites_fractional": [["Si", 0.9829, 0.9816, 0.3875], ["Si", 0.2714, 0.2799, 0.3903], ["Si", 0.0255, 0.521, 0.3892], ["Si", 0.2303, 0.731, 0.3885], ["Si", 0.5245, 0.0264, 0.3865], ["Si", 0.7353, 0.2307, 0.3867], ["Si", 0.4829, 0.4837, 0.3895], ["Si", 0.7771, 0.7741, 0.3896], ["Si", 0.1285, 0.3787, 0.35], ["Si", 0.3753, 0.1317, 0.3506], ["Si", 0.1259, 0.8743, 0.3496], ["Si", 0.3762, 0.6259, 0.3502], ["Si", 0.6263, 0.3775, 0.3501], ["Si", 0.8776, 0.1243, 0.3487], ["Si", 0.6302, 0.8772, 0.3498], ["Si", 0.8795, 0.6275, 0.3507], ["Si", 0.0026, 0.2524, 0.3112], ["Si", 0.2518, 0.0022, 0.3117], ["Si", 0.0012, 0.751, 0.3103], ["Si", 0.2521, 0.5018, 0.3103], ["Si", 0.5009, 0.2528, 0.3106], ["Si", 0.7519, 0.001, 0.3099], ["Si", 0.5018, 0.7517, 0.3115], ["Si", 0.7523, 0.5026, 0.3116], ["Si", 0.125, 0.125, 0.2717], ["Si", 0.375, 0.375, 0.2717], ["Si", 0.125, 0.625, 0.2717], ["Si", 0.375, 0.875, 0.2717], ["Si", 0.625, 0.125, 0.2717], ["Si", 0.875, 0.375, 0.2717], ["Si", 0.625, 0.625, 0.2717], ["Si", 0.875, 0.875, 0.2717], ["Si", 0.0, 0.0, 0.2329], ["Si", 0.25, 0.25, 0.2329], ["Si", 0.0, 0.5, 0.2329], ["Si", 0.25, 0.75, 0.2329], ["Si", 0.5, 0.0, 0.2329], ["Si", 0.75, 0.25, 0.2329], ["Si", 0.5, 0.5, 0.2329], ["Si", 0.75, 0.75, 0.2329], ["Si", 0.125, 0.375, 0.1941], ["Si", 0.375, 0.125, 0.1941], ["Si", 0.125, 0.875, 0.1941], ["Si", 0.375, 0.625, 0.1941], ["Si", 0.625, 0.375, 0.1941], ["Si", 0.875, 0.125, 0.1941], ["Si", 0.625, 0.875, 0.1941], ["Si", 0.875, 0.625, 0.1941], ["Si", 0.0, 0.25, 0.1553], ["Si", 0.25, 0.0, 0.1553], ["Si", 0.0, 0.75, 0.1553], ["Si", 0.25, 0.5, 0.1553], ["Si", 0.5, 0.25, 0.1553], ["Si", 0.75, 0.0, 0.1553], ["Si", 0.5, 0.75, 0.1553], ["Si", 0.75, 0.5, 0.1553], ["Si", 0.125, 0.125, 0.1165], ["Si", 0.375, 0.375, 0.1165], ["Si", 0.125, 0.625, 0.1165], ["Si", 0.375, 0.875, 0.1165], ["Si", 0.625, 0.125, 0.1165], ["Si", 0.875, 0.375, 0.1165], ["Si", 0.625, 0.625, 0.1165], ["Si", 0.875, 0.875, 0.1165], ["Si", 0.9994, 0.0012, 0.0759], ["Si", 0.2491, 0.2508, 0.0771], ["Si", 0.9986, 0.5021, 0.0774], ["Si", 0.2511, 0.7491, 0.0783], ["Si", 0.507, 0.9923, 0.0763], ["Si", 0.7511, 0.2494, 0.0782], ["Si", 0.5009, 0.4984, 0.076], ["Si", 0.7504, 0.7491, 0.075], ["Si", 0.1209, 0.3761, 0.0383], ["Si", 0.3792, 0.1233, 0.0407], ["Si", 0.1283, 0.8713, 0.0386], ["Si", 0.3727, 0.626, 0.0377], ["Si", 0.6305, 0.3714, 0.0377], ["Si", 0.873, 0.1305, 0.037], ["Si", 0.6296, 0.8674, 0.0319], ["Si", 0.8779, 0.6252, 0.0362], ["Si", 0.9764, 0.2778, 0.9971], ["Si", 0.2739, 0.9815, 0.0022], ["Si", 0.0242, 0.7325, 0.9974], ["Si", 0.2268, 0.5195, 0.9999], ["Si", 0.5228, 0.2225, 0.0005], ["Si", 0.7362, 0.0243, 0.9956], ["Si", 0.4701, 0.7625, 0.9939], ["Si", 0.7675, 0.4834, 0.9977], ["O", 0.8688, 0.9615, 0.6594], ["Ca", 0.4309, 0.0206, 0.9268], ["O", 0.4823, 0.5172, 0.568], ["Ca", 0.2521, 0.2493, 0.9505], ["O", 0.2432, 0.0621, 0.813], ["Ca", 0.1709, 0.9502, 0.7613], ["Ca", 0.3968, 0.7547, 0.7751], ["O", 0.3365, 0.226, 0.5479], ["Ca", 0.9946, 0.2472, 0.4507], ["O", 0.3141, 0.2473, 0.6996], ["O", 0.8149, 0.3796, 0.5787], ["Ca", 0.9226, 0.0576, 0.7121], ["Ca", 0.1741, 0.9153, 0.8539], ["Ca", 0.7563, 0.497, 0.4353], ["O", 0.9935, 0.9864, 0.5587], ["O", 0.3944, 0.6307, 0.8656], ["O", 0.23, 0.0417, 0.9622], ["Ca", 0.7812, 0.9914, 0.5524], ["Ca", 0.2597, 0.5662, 0.5634], ["Ca", 0.561, 0.7753, 0.8586], ["O", 0.0387, 0.0381, 0.4263], ["Ca", 0.7015, 0.7326, 0.7791], ["Ca", 0.5511, 0.7049, 0.5868], ["O", 0.7661, 0.7725, 0.5648], ["Sc", 0.8081, 0.362, 0.5215], ["O", 0.8383, 0.6333, 0.7282], ["O", 0.2878, 0.7868, 0.4272], ["O", 0.803, 0.5306, 0.4962], ["O", 0.3816, 0.8853, 0.9855], ["O", 0.9862, 0.8723, 0.7374], ["O", 0.2389, 0.7817, 0.5556], ["Ca", 0.2509, 0.0257, 0.542], ["O", 0.3711, 0.696, 0.6331], ["O", 0.7238, 0.7181, 0.429], ["Ca", 0.5321, 0.3157, 0.5631], ["Sc", 0.207, 0.5995, 0.8315], ["O", 0.1506, 0.4251, 0.861], ["Ca", 0.1144, 0.2759, 0.6822], ["Ca", 0.4547, 0.0415, 0.8271], ["Ca", 0.2613, 0.0235, 0.4438], ["Ca", 0.0986, 0.5137, 0.9174], ["Ca", 0.4298, 0.4838, 0.6346], ["Ca", 0.692, 0.9163, 0.6366], ["O", 0.6309, 0.1277, 0.4008], ["Sc", 0.5102, 0.2508, 0.885], ["O", 0.0474, 0.2238, 0.6112], ["O", 0.8748, 0.383, 0.9846], ["Ca", 0.4665, 0.8012, 0.6868], ["O", 0.8771, 0.8814, 0.401], ["O", 0.5146, 0.998, 0.6657], ["Ca", 0.4929, 0.5173, 0.4989], ["Ca", 0.9327, 0.4729, 0.7035], ["O", 0.3299, 0.5399, 0.7902], ["O", 0.5369, 0.5385, 0.4292], ["Ca", 0.9469, 0.7566, 0.8959], ["O", 0.8072, 0.0049, 0.9563], ["O", 0.9153, 0.5451, 0.8941], ["O", 0.6282, 0.3292, 0.5057], ["O", 0.6926, 0.5369, 0.9624], ["Ca", 0.5073, 0.7616, 0.4336], ["O", 0.8471, 0.1635, 0.5058], ["O", 0.9887, 0.8008, 0.959], ["O", 0.5022, 0.4469, 0.6935], ["Ca", 0.2663, 0.2478, 0.6077], ["O", 0.3374, 0.1876, 0.8969], ["O", 0.1175, 0.8063, 0.6289], ["Ca", 0.3058, 0.0392, 0.686], ["Ca", 0.9523, 0.45, 0.8422], ["O", 0.1359, 0.5062, 0.71], ["O", 0.5552, 0.7065, 0.7344], ["O", 0.4667, 0.6975, 0.9519], ["O", 0.042, 0.2281, 0.9589], ["Ca", 0.4968, 0.4836, 0.831], ["O", 0.949, 0.5728, 0.6467], ["O", 0.9908, 0.96, 0.886], ["Ca", 0.4954, 0.4803, 0.949], ["O", 0.3813, 0.3784, 0.4001], ["O", 0.2239, 0.4504, 0.6193], ["O", 0.6632, 0.6973, 0.6425], ["O", 0.7409, 0.7904, 0.8887], ["O", 0.5346, 0.7195, 0.4978], ["Sc", 0.2867, 0.8372, 0.6066], ["O", 0.0449, 0.5778, 0.56], ["Ca", 0.9167, 0.7732, 0.684], ["O", 0.3689, 0.8854, 0.8845], ["O", 0.7872, 0.2796, 0.4274], ["Ca", 0.3261, 0.4425, 0.7327], ["Ca", 0.6711, 0.1494, 0.4725], ["Ca", 0.7177, 0.5775, 0.8959], ["Ca", 0.831, 0.2215, 0.6274], ["Ca", 0.8074, 0.6028, 0.6009], ["O", 0.1984, 0.7793, 0.8018], ["O", 0.0384, 0.5793, 0.8082], ["O", 0.658, 0.6087, 0.8279], ["O", 0.6127, 0.1095, 0.9858], ["O", 0.9713, 0.4658, 0.4284], ["O", 0.4756, 0.8924, 0.5737], ["O", 0.2765, 0.5273, 0.5002], ["Ca", 0.0548, 0.0084, 0.6292], ["Ca", 0.9849, 0.9717, 0.4878], ["O", 0.1372, 0.1118, 0.4964], ["O", 0.2186, 0.2374, 0.4313], ["O", 0.4635, 0.2723, 0.9611], ["Sc", 0.504, 0.8885, 0.517], ["O", 0.4692, 0.9721, 0.4252], ["Ca", 0.5079, 0.2471, 0.6841], ["Ca", 0.7564, 0.736, 0.4997], ["Sc", 0.3282, 0.725, 0.9063], ["O", 0.8963, 0.2721, 0.6878], ["O", 0.4702, 0.2762, 0.6229], ["O", 0.0147, 0.3524, 0.5075], ["Ca", 0.4885, 0.0707, 0.6071], ["Ca", 0.0191, 0.4324, 0.6006], ["Ca", 0.0189, 0.5542, 0.4958], ["O", 0.0193, 0.7725, 0.4957], ["O", 0.3166, 0.8713, 0.7236], ["Ca", 0.2339, 0.3128, 0.497], ["O", 0.4598, 0.2678, 0.8313], ["O", 0.5667, 0.4228, 0.8927], ["O", 0.6649, 0.9558, 0.4999], ["Ca", 0.2359, 0.7442, 0.4907], ["O", 0.2746, 0.4641, 0.959], ["O", 0.2732, 0.0271, 0.6138], ["Ca", 0.0569, 0.6846, 0.7586], ["Ca", 0.6554, 0.584, 0.699], ["Ca", 0.0188, 0.0102, 0.9463], ["O", 0.5461, 0.8713, 0.8046], ["Ca", 0.013, 0.1848, 0.5457], ["Ca", 0.7714, 0.9875, 0.8928], ["O", 0.1282, 0.6261, 0.4007], ["Ca", 0.0252, 0.7795, 0.5639], ["Ca", 0.2543, 0.252, 0.8416], ["O", 0.1584, 0.6959, 0.8877], ["O", 0.1228, 0.6205, 0.9842], ["Ca", 0.1624, 0.6174, 0.6551], ["O", 0.582, 0.0799, 0.884], ["O", 0.3451, 0.9314, 0.4945], ["O", 0.6944, 0.092, 0.5993], ["O", 0.1074, 0.0776, 0.6911]]}, "structure_after_r2scan": {"lattice_angstrom": [[10.88, 0.0, 0.0], [0.0, 10.88, 0.0], [0.0, 0.0, 35.034]], "sites_fractional": [["Si", 0.9792, 0.9814, 0.3876], ["Si", 0.27, 0.2801, 0.3905], ["Si", 0.0237, 0.522, 0.3897], ["Si", 0.2272, 0.7304, 0.3886], ["Si", 0.5223, 0.0263, 0.3873], ["Si", 0.7325, 0.2309, 0.3871], ["Si", 0.4802, 0.4827, 0.3898], ["Si", 0.7744, 0.7752, 0.3898], ["Si", 0.1269, 0.3793, 0.3505], ["Si", 0.3736, 0.1313, 0.3511], ["Si", 0.1237, 0.8745, 0.35], ["Si", 0.3742, 0.6257, 0.3505], ["Si", 0.6246, 0.3778, 0.3504], ["Si", 0.8756, 0.1252, 0.3491], ["Si", 0.6281, 0.8779, 0.3501], ["Si", 0.8778, 0.6283, 0.3511], ["Si", 0.0021, 0.2521, 0.3113], ["Si", 0.2509, 0.0015, 0.3117], ["Si", 0.0004, 0.7506, 0.3103], ["Si", 0.2511, 0.501, 0.3104], ["Si", 0.4998, 0.2518, 0.3107], ["Si", 0.7511, 0.0008, 0.3099], ["Si", 0.5009, 0.751, 0.3116], ["Si", 0.7517, 0.5024, 0.3116], ["Si", 0.125, 0.125, 0.2717], ["Si", 0.375, 0.375, 0.2717], ["Si", 0.125, 0.625, 0.2717], ["Si", 0.375, 0.875, 0.2717], ["Si", 0.625, 0.125, 0.2717], ["Si", 0.875, 0.375, 0.2717], ["Si", 0.625, 0.625, 0.2717], ["Si", 0.875, 0.875, 0.2717], ["Si", 0.0, 0.0, 0.2329], ["Si", 0.25, 0.25, 0.2329], ["Si", 0.0, 0.5, 0.2329], ["Si", 0.25, 0.75, 0.2329], ["Si", 0.5, 0.0, 0.2329], ["Si", 0.75, 0.25, 0.2329], ["Si", 0.5, 0.5, 0.2329], ["Si", 0.75, 0.75, 0.2329], ["Si", 0.125, 0.375, 0.1941], ["Si", 0.375, 0.125, 0.1941], ["Si", 0.125, 0.875, 0.1941], ["Si", 0.375, 0.625, 0.1941], ["Si", 0.625, 0.375, 0.1941], ["Si", 0.875, 0.125, 0.1941], ["Si", 0.625, 0.875, 0.1941], ["Si", 0.875, 0.625, 0.1941], ["Si", 0.0, 0.25, 0.1553], ["Si", 0.25, 0.0, 0.1553], ["Si", 0.0, 0.75, 0.1553], ["Si", 0.25, 0.5, 0.1553], ["Si", 0.5, 0.25, 0.1553], ["Si", 0.75, 0.0, 0.1553], ["Si", 0.5, 0.75, 0.1553], ["Si", 0.75, 0.5, 0.1553], ["Si", 0.125, 0.125, 0.1165], ["Si", 0.375, 0.375, 0.1165], ["Si", 0.125, 0.625, 0.1165], ["Si", 0.375, 0.875, 0.1165], ["Si", 0.625, 0.125, 0.1165], ["Si", 0.875, 0.375, 0.1165], ["Si", 0.625, 0.625, 0.1165], ["Si", 0.875, 0.875, 0.1165], ["Si", 0.9992, 0.0014, 0.0765], ["Si", 0.2488, 0.2507, 0.0775], ["Si", 0.9979, 0.5022, 0.0776], ["Si", 0.2509, 0.7489, 0.0786], ["Si", 0.5064, 0.9919, 0.0766], ["Si", 0.7509, 0.2494, 0.0784], ["Si", 0.5008, 0.4981, 0.0765], ["Si", 0.7496, 0.7492, 0.0754], ["Si", 0.12, 0.3745, 0.0389], ["Si", 0.3775, 0.1224, 0.0414], ["Si", 0.1259, 0.8705, 0.0396], ["Si", 0.3713, 0.6237, 0.0384], ["Si", 0.6281, 0.3711, 0.0385], ["Si", 0.8731, 0.129, 0.0377], ["Si", 0.6271, 0.8664, 0.0323], ["Si", 0.8751, 0.6244, 0.0367], ["Si", 0.9749, 0.2768, 0.998], ["Si", 0.2711, 0.9804, 0.0035], ["Si", 0.0224, 0.731, 0.999], ["Si", 0.2247, 0.5184, 0.0008], ["Si", 0.5207, 0.2221, 0.0017], ["Si", 0.7345, 0.0234, 0.9974], ["Si", 0.4666, 0.7606, 0.9952], ["Si", 0.7656, 0.4812, 0.9985], ["O", 0.8599, 0.9571, 0.661], ["Ca", 0.4229, 0.0142, 0.9276], ["O", 0.4744, 0.5176, 0.5679], ["Ca", 0.2496, 0.2474, 0.9515], ["O", 0.2369, 0.0552, 0.8152], ["Ca", 0.1633, 0.9445, 0.7631], ["Ca", 0.3896, 0.7499, 0.7753], ["O", 0.3295, 0.2257, 0.5478], ["Ca", 0.9907, 0.2477, 0.4505], ["O", 0.3031, 0.2475, 0.6997], ["O", 0.8051, 0.3806, 0.5788], ["Ca", 0.9148, 0.0558, 0.7126], ["Ca", 0.1664, 0.9059, 0.8551], ["Ca", 0.7534, 0.4983, 0.4342], ["O", 0.9841, 0.9863, 0.5593], ["O", 0.3893, 0.6229, 0.8673], ["O", 0.2254, 0.0396, 0.9635], ["Ca", 0.7725, 0.9923, 0.5525], ["Ca", 0.252, 0.5685, 0.5631], ["Ca", 0.5556, 0.7674, 0.8594], ["O", 0.0343, 0.0391, 0.4266], ["Ca", 0.6917, 0.7252, 0.7791], ["Ca", 0.5405, 0.7074, 0.5856], ["O", 0.7592, 0.7722, 0.565], ["Sc", 0.7996, 0.3619, 0.5211], ["O", 0.8287, 0.6316, 0.7286], ["O", 0.2848, 0.788, 0.4272], ["O", 0.7955, 0.5305, 0.4957], ["O", 0.3784, 0.8837, 0.9871], ["O", 0.9791, 0.8715, 0.739], ["O", 0.229, 0.7827, 0.5551], ["Ca", 0.2432, 0.0251, 0.5416], ["O", 0.3598, 0.6957, 0.6319], ["O", 0.7199, 0.7187, 0.4293], ["Ca", 0.5241, 0.3166, 0.5631], ["Sc", 0.2028, 0.593, 0.832], ["O", 0.1494, 0.4187, 0.8623], ["Ca", 0.1039, 0.272, 0.6805], ["Ca", 0.4469, 0.032, 0.8296], ["Ca", 0.2561, 0.0234, 0.4429], ["Ca", 0.0952, 0.507, 0.9182], ["Ca", 0.4204, 0.4848, 0.6339], ["Ca", 0.6837, 0.9148, 0.6372], ["O", 0.6282, 0.1282, 0.4016], ["Sc", 0.5078, 0.2438, 0.8861], ["O", 0.037, 0.2241, 0.6118], ["O", 0.8736, 0.3819, 0.9856], ["Ca", 0.4558, 0.799, 0.6865], ["O", 0.8741, 0.8819, 0.4023], ["O", 0.5038, 0.9953, 0.6656], ["Ca", 0.4857, 0.5172, 0.4982], ["Ca", 0.9251, 0.472, 0.7042], ["O", 0.3266, 0.535, 0.791], ["O", 0.5343, 0.5384, 0.4295], ["Ca", 0.9419, 0.7503, 0.8982], ["O", 0.804, 0.0013, 0.9578], ["O", 0.9135, 0.5387, 0.8939], ["O", 0.6198, 0.3283, 0.5061], ["O", 0.6908, 0.5325, 0.9627], ["Ca", 0.5036, 0.7607, 0.4325], ["O", 0.8375, 0.1639, 0.5068], ["O", 0.9859, 0.7994, 0.9605], ["O", 0.492, 0.4473, 0.6931], ["Ca", 0.2576, 0.2477, 0.6071], ["O", 0.3351, 0.1826, 0.8981], ["O", 0.1072, 0.806, 0.6286], ["Ca", 0.2945, 0.0368, 0.6862], ["Ca", 0.9536, 0.4388, 0.8429], ["O", 0.1274, 0.5166, 0.711], ["O", 0.5459, 0.7052, 0.7342], ["O", 0.4616, 0.696, 0.9531], ["O", 0.0399, 0.2271, 0.9597], ["Ca", 0.4898, 0.4771, 0.8323], ["O", 0.9387, 0.5682, 0.647], ["O", 0.9832, 0.9539, 0.8872], ["Ca", 0.4933, 0.4776, 0.9497], ["O", 0.3795, 0.3778, 0.4018], ["O", 0.2146, 0.4497, 0.619], ["O", 0.65, 0.696, 0.6422], ["O", 0.7354, 0.7819, 0.8902], ["O", 0.5267, 0.7204, 0.4977], ["Sc", 0.2758, 0.838, 0.6062], ["O", 0.0387, 0.5784, 0.5598], ["Ca", 0.9116, 0.7721, 0.6853], ["O", 0.3623, 0.8787, 0.8852], ["O", 0.7841, 0.2799, 0.428], ["Ca", 0.3159, 0.4436, 0.7326], ["Ca", 0.6647, 0.1496, 0.4725], ["Ca", 0.7155, 0.569, 0.896], ["Ca", 0.8208, 0.2243, 0.6278], ["Ca", 0.7957, 0.6016, 0.6015], ["O", 0.1912, 0.7726, 0.803], ["O", 0.0371, 0.5656, 0.8077], ["O", 0.6483, 0.6041, 0.8284], ["O", 0.6141, 0.1121, 0.9875], ["O", 0.9688, 0.4656, 0.4289], ["O", 0.4662, 0.8955, 0.5724], ["O", 0.2693, 0.5273, 0.5004], ["Ca", 0.0435, 0.007, 0.6287], ["Ca", 0.9765, 0.9731, 0.4874], ["O", 0.1277, 0.1138, 0.4969], ["O", 0.2154, 0.2372, 0.4315], ["O", 0.4598, 0.2712, 0.9624], ["Sc", 0.496, 0.8904, 0.5156], ["O", 0.4675, 0.9729, 0.4264], ["Ca", 0.4965, 0.2478, 0.6844], ["Ca", 0.7494, 0.7361, 0.4993], ["Sc", 0.3227, 0.7184, 0.9075], ["O", 0.8888, 0.2703, 0.6889], ["O", 0.4606, 0.2759, 0.6231], ["O", 0.0072, 0.3528, 0.508], ["Ca", 0.4797, 0.0701, 0.6073], ["Ca", 0.01, 0.4325, 0.5995], ["Ca", 0.0111, 0.554, 0.4955], ["O", 0.0107, 0.7735, 0.4959], ["O", 0.3077, 0.8687, 0.7244], ["Ca", 0.2264, 0.3124, 0.4968], ["O", 0.4572, 0.2591, 0.8323], ["O", 0.5641, 0.4158, 0.8936], ["O", 0.6586, 0.9564, 0.4999], ["Ca", 0.2281, 0.7447, 0.4901], ["O", 0.2718, 0.4631, 0.9598], ["O", 0.2631, 0.0277, 0.614], ["Ca", 0.0494, 0.6792, 0.7596], ["Ca", 0.646, 0.5832, 0.6984], ["Ca", 0.0141, 0.0089, 0.9474], ["O", 0.5384, 0.8649, 0.8055], ["Ca", 0.0036, 0.1847, 0.5457], ["Ca", 0.7644, 0.9787, 0.895], ["O", 0.1257, 0.6267, 0.4024], ["Ca", 0.0147, 0.7793, 0.5632], ["Ca", 0.2517, 0.2452, 0.8427], ["O", 0.1531, 0.6907, 0.8884], ["O", 0.1203, 0.6193, 0.9857], ["Ca", 0.1517, 0.6168, 0.6541], ["O", 0.5771, 0.0713, 0.8856], ["O", 0.3352, 0.9322, 0.4942], ["O", 0.6872, 0.0906, 0.6004], ["O", 0.0971, 0.0757, 0.6903]]}, "definitions": "The barrier for holes is the channel's valence edge less the insulator's, and that for electrons is the insulator's conduction edge less the channel's. By our own rule, the glass's valence edge passes over one filled level for every 20 anions, which in oxides usually puts it 0.2 to 0.7 eV under the highest, and with nitrogen can put it further. Its conduction edge passes over up to as many empty levels that are spread over fewer than ten atoms.", "run_times": ["r²SCAN and HSE06 on the channel's crystal in our DFT code (8 atoms): 26 s on 16 vCPUs (Intel Xeon).", "melt, quench and vibrations of the glass with PET-MAD, 6 runs (115 atoms): 2,684 to 2,909 s each on 4 vCPUs (AMD EPYC).", "r²SCAN relaxation of the glass in our DFT code, 6 runs (115 atoms): 146 to 559 s each on 16 vCPUs (AMD EPYC, Intel Xeon).", "levels of the glass in our DFT code, once with HSE06 and twice with dielectric-dependent PBE0, 6 runs (115 atoms): 338 to 557 s each on 16 vCPUs (AMD EPYC, Intel Xeon).", "melt and quench of the insulator on the channel with PET-MAD, 10 runs (227 atoms): 669 to 2,847 s each on 16 vCPUs (AMD EPYC, Intel Xeon).", "r²SCAN relaxation of the stack in our DFT code, 10 runs (227 atoms): 162 to 442 s each on 16 vCPUs (AMD EPYC, Intel Xeon)."]}